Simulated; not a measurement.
{"formula": "Ti4CoNi", "space_group": "F-43m", "property": "Bader charges", "method": {"name": "r²SCAN, with Bader's analysis of the density", "program": "our DFT code", "known_error": "In our tests on over 100 crystals, our DFT code's and VASP's mean charges of an element differed by 0.01 e in the median, and by about 0.3 e at most, in perchlorates, where our DFT code's match a calculation with all the electrons."}, "notes": ["Sites are numbered by element in the order of the structure's list, and are given only where an element's atoms differ by 0.05 e or more.", "A Bader charge is not an oxidation state: in a salt it's usually smaller, and in an alloy it also counts how the atoms share the space.", "Our own script averages the atoms' charges, and gives any maximum of the density on a bond between two like atoms of a non-metal or metalloid to those atoms.", "Electrons between the atoms, as in an electride, count as an atom's unless the density has a maximum there.", "The remaining notes are on the crystal's structure and ground state.", "r²SCAN puts the magnetic metals Cr, Fe and Co too low in energy beside many of their compounds, so one that has been made can seem unstable, most of all where that element is among its competing phases."], "caution": "The crystal's structure or ground state is in some doubt; see the notes after the results.", "values": {"mean_charges_e": {"Ti": 0.99, "Co": -2.18, "Ni": -1.73}, "charges_of_unlike_sites_e": {"Ti1": 1.17, "Ti2": 0.87, "Ti3": 0.98}, "mean_basin_volumes_Å3": {"Ti": 12.2, "Co": 20.0, "Ni": 18.9}, "electrons_outside_the_atoms_per_formula_unit": 0.03}, "structure": {"cell": {"a": 11.207}, "sites": [["Ti", "16e", 0.1174, 0.1174, 0.1174], ["Ti", "24f", 0.3132, 0, 0], ["Ti", "24g", 0.5633, 0.25, 0.25], ["Co", "16e", 0.9009, 0.9009, 0.9009], ["Ni", "16e", 0.3361, 0.3361, 0.3361]], "relaxed_in": "r²SCAN", "starting_structure": "a calculated one from the Materials Project"}, "ground_state": {"method": "r²SCAN", "program": "our DFT code", "energy_above_hull_meV_per_atom": 21, "magnetic_order": "ferrimagnetic", "kind_of_order_is_decided_in_this_method": false}, "notes_on_the_results": {"notes": ["The density has maxima away from the nuclei, whose 0.03 electrons per formula unit belong to no atom.", "The remaining notes are on the crystal's structure and ground state.", "Another structure of this formula, one from OQMD in space group P4/mmm, lies 13 meV per atom below the crystal.", "The magnetic order is undecided, since the lowest states are too close to rank with confidence. DFT often gives a metal weak moments that the real one lacks, so this one's may not be real."]}, "run_times": {"this_property": ["Our DFT code, r²SCAN single point with Bader charges (24 atoms, 7×7×7 k-mesh, spin-polarised): 1.9 min on 16 vCPUs (AMD EPYC)."]}}